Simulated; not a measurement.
{"formula": "Ti4GeC2As", "space_group": "P-6m2", "property": "Bader charges", "method": {"name": "r²SCAN, with Bader's analysis of the density", "program": "our DFT code", "known_error": "In our tests on over 100 crystals, our DFT code's and VASP's mean charges of an element differed by 0.01 e in the median, and by about 0.3 e at most, in perchlorates, where our DFT code's match a calculation with all the electrons."}, "notes": ["A Bader charge is not an oxidation state: in a salt it's usually smaller, and in an alloy it also counts how the atoms share the space.", "Our own script averages the atoms' charges, and gives any maximum of the density on a bond between two like atoms of a non-metal or metalloid to those atoms.", "Electrons between the atoms, as in an electride, count as an atom's unless the density has a maximum there."], "values": {"mean_charges_e": {"Ti": 1.57, "Ge": -1.03, "C": -2.03, "As": -1.17}, "mean_basin_volumes_Å3": {"Ti": 9.1, "Ge": 22.3, "C": 13.5, "As": 20.6}}, "structure": {"cell": {"a": 3.149, "c": 12.391}, "sites": [["Ti", "2g", 0, 0, 0.3499], ["Ti", "2h", "1/3", "2/3", 0.1659], ["Ge", "1a", 0, 0, 0], ["C", "2i", "2/3", "1/3", 0.257], ["As", "1d", "1/3", "2/3", 0.5]], "relaxed_in": "r²SCAN", "starting_structure": "a calculated one from the Open Quantum Materials Database"}, "ground_state": {"method": "r²SCAN", "program": "our DFT code", "energy_above_hull_meV_per_atom": 32, "magnetic_order": "none"}, "run_times": {"this_property": ["Our DFT code, r²SCAN single point with Bader charges (8 atoms, 1,024 k-points): 26 s on 4 vCPUs (AMD EPYC)."]}}